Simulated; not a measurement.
{"formula": "CrPd2Ag", "space_group": "P4/mmm", "property": "Bader charges", "method": {"name": "r²SCAN, with Bader's analysis of the density", "program": "our DFT code", "known_error": "In our tests on over 100 crystals, our DFT code's and VASP's mean charges of an element differed by 0.01 e in the median, and by about 0.3 e at most, in perchlorates, where our DFT code's match a calculation with all the electrons."}, "notes": ["A Bader charge is not an oxidation state: in a salt it's usually smaller, and in an alloy it also counts how the atoms share the space.", "Our own script averages the atoms' charges, and gives any maximum of the density on a bond between two like atoms of a non-metal or metalloid to those atoms.", "Electrons between the atoms, as in an electride, count as an atom's unless the density has a maximum there.", "The remaining notes are on the crystal's structure and ground state.", "r²SCAN puts the magnetic metals Cr, Fe and Co too low in energy beside many of their compounds, so one that has been made can seem unstable, most of all where that element is among its competing phases.", "r²SCAN can give a metal moments that are too large, or that the real one lacks, and can choose the wrong order."], "values": {"mean_charges_e": {"Cr": 0.94, "Pd": -0.43, "Ag": -0.08}, "mean_basin_volumes_Å3": {"Cr": 11.4, "Pd": 17.2, "Ag": 15.9}}, "structure": {"cell": {"a": 4.039, "c": 3.78}, "sites": [["Cr", "1a", 0, 0, 0], ["Pd", "2e", 0, 0.5, 0.5], ["Ag", "1c", 0.5, 0.5, 0]], "relaxed_in": "r²SCAN", "starting_structure": "a calculated one from the Alexandria database"}, "ground_state": {"method": "r²SCAN", "program": "our DFT code", "energy_above_hull_meV_per_atom": 41, "magnetic_order": "antiferromagnetic"}, "run_times": {"this_property": ["Our DFT code, r²SCAN single point with Bader charges (8 atoms, 9×9×9 k-mesh, spin-polarised): 81 s on 4 vCPUs (Intel Xeon)."]}}